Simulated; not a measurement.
{"formula": "Ti4NbIr", "space_group": "C2/m", "property": "altermagnetism and spin splitting", "method": {"name": "r²SCAN", "program": "dft", "known_error": "Its classing of a given order agreed with a second analysis for all 137 antiferromagnets in our tests, so it is as sure as the calculated order and structure."}, "notes": ["The values leave out spin–orbit coupling."], "caution": "The crystal's structure or ground state is in some doubt; see the notes after the results.", "values": {"is_altermagnet": false, "largest_spin_moment_within_a_sphere_μB": 0.41}, "structure": {"cell": {"a": 9.652, "b": 4.418, "c": 5.653, "beta": 125.71}, "sites": [["Ti", "4i", 0.3221, 0, 0.6743], ["Ti", "4i", 0.3404, 0, 0.187], ["Nb", "2a", 0, 0, 0], ["Ir", "2c", 0, 0, 0.5]], "relaxed_in": "r²SCAN", "starting_structure": "a calculated one from the Alexandria database"}, "ground_state": {"method": "r²SCAN", "program": "dft", "energy_above_hull_meV_per_atom": 22, "magnetic_order": "antiferromagnetic"}, "notes_on_the_results": {"notes": ["In the calculated order, spins are parallel out to 2.74 Å, and opposed in all of the Ti1–Ti2 pairs at 2.80 Å and in none of the Ti2–Ti2 pairs at 2.84 Å. An element's sites are numbered as they come in the structure. The real crystal's pattern can be another.", "It isn't an altermagnet, since a translation takes one spin's atoms to the other's, which makes the two spins' bands the same at every k-point. None of the orders that were searched is one.", "The remaining notes are on the crystal's structure and ground state.", "Only some starts reach its moments, and DFT often gives such a metal moments that the real one lacks, so this one's may not be real."]}}